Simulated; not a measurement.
{"formula": "Mg3Si2O5(OH)4", "space_group": "P31m", "property": "large polarons", "method": {"name": "r²SCAN+rVV10, by Fröhlich's model and Feynman's solution of it, from the band masses, the Born charges and the vibrations at Γ, with the response to a field in r²SCAN", "program": "dft", "known_error": "In our tests on six simple semiconductors and halides, the electrons' coupling lay within 20% of the value that follows from measurements in five (listed by Devreese, arXiv:cond-mat/0004497) and was half of it in CuCl (whose measured phonon we took from memory), and holes, edges of d or f bands and compounds of Pb, Bi or Po weren't tested."}, "notes": ["Masses are in electron masses, at the polar phonons' energy from each band edge, and α is the Fröhlich coupling. The model leaves out short-range forces, which can trap a carrier whatever its α.", "The remaining notes are on the crystal's structure and ground state.", "The gap in r²SCAN+rVV10 is typically 20 to 30% too narrow, by our tests."], "caution": "Some of these results are doubtful; see the notes after them.", "values": {"electron_frohlich_coupling": 1.95, "electron_polaron_binding_meV": 182, "electron_polaron_mass_m_e": 0.75, "hole_frohlich_coupling": 5.84, "hole_polaron_binding_meV": null, "hole_polaron_mass_m_e": null, "mean_longitudinal_polar_phonon_meV": 91}, "structure": {"cell": {"a": 5.302, "c": 7.216}, "sites": [["Mg", "3c", 0.3316, 0, 0], ["H", "1a", 0, 0, 0.2891], ["H", "3c", 0.6527, 0, 0.7329], ["Si", "2b", "1/3", "2/3", 0.3837], ["O", "1a", 0, 0, 0.1562], ["O", "2b", "1/3", "2/3", 0.1629], ["O", "3c", 0.5076, 0, 0.4675], ["O", "3c", 0.6656, 0, 0.8657]], "relaxed_in": "r²SCAN+rVV10", "starting_structure": "a measured one from the Crystallography Open Database"}, "ground_state": {"method": "r²SCAN+rVV10", "program": "dft", "energy_above_hull_meV_per_atom": 0, "magnetic_order": "none"}, "notes_on_the_results": {"notes": ["ε∞ is 2.45 and ε₀ is 5.31, and 1/ε∞ − 1/ε₀, as a mean over directions, is 0.218. The longitudinal polar modes that screen most lie between 62 and 136 meV.", "Electrons, at Γ: the conductivity mass is 0.52, and α uses ⟨√m⟩² = 0.52. Summed over the polar modes, α is 1.95, and with a mean phonon of 91 meV the length √(ħ/2mω) is 9.0 Å. The polaron is bound by 182 meV, and its mass is 0.75.", "Holes, at A: the conductivity mass is 5.0, and α uses ⟨√m⟩² = 5.0, over 2 bands. Summed over the polar modes, α is 5.84, and with a mean phonon of 90 meV the length √(ħ/2mω) is 2.9 Å. The polaron is bound by 582 meV, and its mass is 130. With the band's anisotropy, the coupling is taken to add to the polaron's mass as α = 7.69 would in a round band. The bands' mixing, which is left out, would make the polaron heavier. By direction and band, the masses run from about 0.79 to 220 or more, so one mass stands for them only roughly. The polaron's binding and mass count as no value, since so strongly coupled a carrier may well trap itself and hop, which a large polaron's model doesn't describe."]}, "run_times": {"this_property": ["r²SCAN+rVV10 finite-difference Γ-point phonons with their ground state (18 atoms, 81 k-points): 65 s on 16 vCPUs (AMD EPYC).", "r²SCAN DFPT permittivity and Born charges with their ground state (18 atoms, 81 k-points, further k-points of its own for the field's response): 10 s on 16 vCPUs (AMD EPYC).", "r²SCAN+rVV10 single point with band energies, 2 runs (18 atoms, 81 k-points, bands at 56 k-points): 7 to 10 s each on 16 vCPUs (AMD EPYC).", "Together these used 25 vCPU-minutes."]}}